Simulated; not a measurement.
{"formula": "CeGaO3", "space_group": "Pnma", "property": "refractive index and optical absorption", "method": {"name": "r²SCAN+U by independent particles, moved to HSE06's gap, without excitons, local fields, phonons or spin–orbit coupling", "program": "dft", "known_error": "We have no test on magnets, and in our tests on 54 other crystals with direct gaps over 1.2 eV, it missed the refractive index measured below the gap by 3% on average."}, "notes": ["In a magnet one shift for all transitions is crude, and those within an ion's own shell, which colour many such crystals, are missing. r²SCAN+U misplaces the f levels of Ce, so the transitions from or to them are unreliable.", "Spin–orbit coupling, which is left out, splits a partly filled f shell, and may change the gap and this spectrum markedly.", "The onsets share the error of HSE06's gap. We have no test on such magnets, and in our tests on 44 magnetic insulators of 3d metals HSE06 missed the measured gap by 0.7 eV on average.", "The remaining notes are on the crystal's structure and ground state.", "In our tests on UO₂, CeO₂ and CeF₃, the gap in r²SCAN+U was about 1 to 3 eV too narrow (against the measured gaps in Chen and Kaltsoyannis, J. Phys. Chem. C 126, 11426, 2022; Lukens et al., Chemical Science, 2023; and Itoh et al., Journal of Luminescence, 2009).", "r²SCAN+U can choose the wrong magnetic order, or give one to a crystal that really has none."], "caution": "The crystal's structure or ground state is in some doubt; see the notes after the results.", "structure": {"cell": {"a": 5.516, "b": 7.771, "c": 5.463}, "sites": [["Ce", "4c", 0.0296, 0.25, 0.4934], ["Ga", "4a", 0, 0, 0], ["O", "4c", 0.4863, 0.25, 0.5736], ["O", "8d", 0.2156, 0.539, 0.7154]], "relaxed_in": "r²SCAN+U (U = 1 eV on Ce)", "starting_structure": "a calculated one from the Open Quantum Materials Database"}, "values": {"refractive_index_at_long_wavelengths": 2.03, "electronic_permittivity": 4.14, "refractive_index_at_589_nm": 2.07, "refractive_index_at_589_nm_by_polarisation": {"along a": 2.06, "along b": 2.06, "along c": 2.09}, "birefringence_at_long_wavelengths": 0.029, "birefringence_at_589_nm": 0.032, "abbe_number": 42, "onset_of_direct_absorption_at_1_per_μm_eV": 3.48, "onset_above_band_gap_eV": 0.09, "onset_of_direct_absorption_at_10_per_μm_eV": 6.26, "direct_absorption_at_589_nm_per_μm": 0, "efficiency_of_an_ideal_solar_cell_0.5_μm_thick_by_direct_absorption_percent": 1.2}, "ground_state": {"method": "r²SCAN+U", "program": "dft", "energy_above_hull_meV_per_atom": 0, "magnetic_order": "ferromagnetic", "kind_of_order_is_decided_in_this_method": false}, "notes_on_the_results": {"notes": ["Every transition is moved up by 1.59 eV, which makes the least direct gap 3.39 eV, as in HSE06. That is also its band gap.", "The transition across r²SCAN+U's least direct gap, at Γ, is forbidden or nearly so: its Kane energy 2|p|²/m is under 0.01 eV. The first transition at that point whose mean Kane energy is 1 eV or more lies 2.87 eV higher.", "Some polarisation reaches 1 per μm at 3.45 eV, and at 3.55 eV all of them do, a spread of 0.11 eV. By axis, it is first reached at 3.45 eV along a, 3.55 eV along b and 3.49 eV along c.", "Up to 10 eV, the mean ε₂, smoothed, has peaks of 0.22 at 3.6 eV and 3.6 at 7.5 eV.", "The remaining notes are on the crystal's structure and ground state.", "The magnetic order is undecided, since the lowest states are too close to rank with confidence."]}, "run_times": {"this_property": ["HSE06 single point with band energies (20 atoms, 32 k-points, bands at 1 k-point, spin-polarised): 4.3 min on 16 vCPUs (AMD EPYC).", "r²SCAN+U single point with independent-particle optics, 2 runs (20 atoms, 192 k-points, spin-polarised): 59 s (1 k-point for the optics, 76 empty bands) and 18 min (102 empty bands) on 16 vCPUs (AMD EPYC).", "Together these used 6.1 vCPU-hours."]}}